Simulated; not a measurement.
{"formula": "CuHg2GaSe4", "space_group": "I-42m", "property": "Seebeck coefficient against doping and temperature", "of": {"carriers": "electrons"}, "method": {"name": "Boltzmann equation at a constant relaxation time, on r²SCAN's bands with spin–orbit coupling and without rVV10", "program": "The DFT code and BoltzTraP2 26.3.1", "known_error": "In our tests on six undoped semimetals at 300 K, it had the wrong sign in four, and missed the measured coefficients by 9 to 177 μV/K. In later tests with the DFT code on ScAs and WSi₂, whose bands overlap by over 1 eV, it had the right signs, and missed their small coefficients by up to 7 μV/K. In our tests on 18 doped crystals with gaps under 1 eV in r²SCAN, it missed 76 measured coefficients by 24 μV/K in the median, and nine in ten by under 100."}, "notes": ["BoltzTraP2 interpolated the bands from 136 k-points that symmetry leaves distinct, and misses further points near the edges by about 2 meV.", "The undoped values hang on the gap, and the coefficient above all on the assumption that electrons and holes have the same relaxation time.", "Each mass is that of one parabolic band with as many electrons and the same conductivity or Seebeck coefficient. Those are of the electrons alone, and count the undoped crystal's own among them.", "The values without an axis are for grains of all orientations side by side.", "While one sign of carrier conducts, the coefficient depends on how the relaxation time changes with energy, and not on its length. The second set of values has scattering in proportion to the density of states, which in doped crystals missed measurements by more, nearly always falling short, and sometimes had the wrong sign.", "Doping only moves the Fermi level in the static crystal's bands, which is crude at 10²¹ per cm³. Phonon drag and polarons are left out, and whether the crystal can be so doped or so heated isn't calculated.", "The remaining notes are on the crystal's structure and ground state.", "r²SCAN+rVV10 puts Cu's and Ag's filled d levels too high, so such a compound's gap is typically 0.6 to 1.1 eV too narrow, and can close."], "caution": "Some of these results are doubtful; see the notes after them.", "structure": {"cell": {"a": 5.789, "c": 11.952}, "sites": [["Cu", "2a", 0, 0, 0], ["Hg", "4d", 0, 0.5, 0.25], ["Ga", "2b", 0, 0, 0.5], ["Se", "8i", 0.2486, 0.2486, 0.1085]], "relaxed_in": "r²SCAN+rVV10", "starting_structure": "a calculated one, made by putting other elements into a structure from the Materials Project or the Crystallography Open Database and relaxing it with the learned potential PET-OMat"}, "values": {"net_doping_per_cm3": [1e+18, 1e+19, 1e+20, 1e+21], "seebeck_coefficient_microvolt_per_K": {"300 K": [-80, -47, null, null], "600 K": [-68, -80, null, null], "900 K": [-63, -76, null, null]}, "seebeck_coefficient_with_scattering_by_density_of_states_microvolt_per_K": {"300 K": [-53, -6, null, null], "600 K": [-41, -21, null, null], "900 K": [-35, -27, null, null]}, "seebeck_coefficient_by_axis_microvolt_per_K": {"a": {"300 K": [-80, -45, null, null], "600 K": [-72, -78, null, null], "900 K": [-68, -78, null, null]}, "c": {"300 K": [-81, -51, null, null], "600 K": [-59, -83, null, null], "900 K": [-52, -73, null, null]}}, "conductivity_over_relaxation_time_1e18_per_ohm_m_s": {"300 K": [0.79, 2.7, null, null], "600 K": [1.9, 2.9, null, null], "900 K": [3.5, 4.0, null, null]}, "conductivity_over_relaxation_time_by_axis_1e18_per_ohm_m_s": {"a": {"300 K": [0.9, 3.0, null, null], "600 K": [2.1, 3.1, null, null], "900 K": [3.7, 4.3, null, null]}, "c": {"300 K": [0.57, 2.2, null, null], "600 K": [1.6, 2.4, null, null], "900 K": [3.1, 3.5, null, null]}}, "undoped_seebeck_coefficient_microvolt_per_K": {"300 K": -73, "600 K": -64, "900 K": -61}, "undoped_seebeck_coefficient_with_scattering_by_density_of_states_microvolt_per_K": {"300 K": -67, "600 K": -44, "900 K": -36}, "undoped_seebeck_coefficient_by_axis_microvolt_per_K": {"a": {"300 K": -76, "600 K": -69, "900 K": -66}, "c": {"300 K": -65, "600 K": -53, "900 K": -49}}, "undoped_conductivity_over_relaxation_time_1e18_per_ohm_m_s": {"300 K": 0.67, "600 K": 1.9, "900 K": 3.5}, "undoped_conductivity_over_relaxation_time_by_axis_1e18_per_ohm_m_s": {"a": {"300 K": 0.76, "600 K": 2.0, "900 K": 3.7}, "c": {"300 K": 0.48, "600 K": 1.5, "900 K": 3.0}}, "undoped_carriers_of_each_sign_per_cm3": {"300 K": 1.5e+18, "600 K": 5.9e+18, "900 K": 1.5e+19}, "fermi_level_above_the_conduction_band_bottom_eV": {"300 K": [0.08, 0.22, null, null], "600 K": [0.15, 0.21, null, null], "900 K": [0.22, 0.25, null, null]}, "conductivity_mass_in_electron_masses": {"300 K": [0.069, 0.1, null, null], "600 K": [0.099, 0.11, null, null], "900 K": [0.13, 0.14, null, null]}, "seebeck_mass_in_electron_masses": {"300 K": [0.056, 0.073, null, null], "600 K": [0.071, 0.08, null, null], "900 K": [0.09, 0.094, null, null]}, "highest_power_factor_over_relaxation_time_1e10_W_per_m_K2_s": {"300 K": 0.63, "600 K": 2.1, "900 K": 4.4}, "doping_at_that_power_factor_per_cm3": {"300 K": 4e+18, "600 K": 3e+19, "900 K": 7e+19}, "seebeck_coefficient_at_that_power_factor_microvolt_per_K": {"300 K": -68, "600 K": -63, "900 K": -67}, "gap_of_these_bands_eV": 0.0}, "ground_state": {"method": "r²SCAN+rVV10", "program": "dft", "energy_above_hull_meV_per_atom": 24, "magnetic_order": "none"}, "notes_on_the_results": {"notes": ["The undoped crystal's own electrons and holes change the coefficient by 10 μV/K or more up to 10¹⁸ per cm³ at 300 K, up to 10¹⁹ at 600 K and up to 10¹⁹ at 900 K, and the second set's often at heavier doping and lower temperature too. Those values hang on the gap, and on giving electrons and holes the same relaxation time. r²SCAN can close a real gap.", "The bands have next to no gap or overlap, against a gap or overlap of under 0.05 eV without spin–orbit coupling. A narrow gap or an overlap can change much with the method, and these results with it.", "Within 0.3 eV of their bottom, the conduction bands have minima at Γ (one valley).", "If the real crystal has a gap, even HSE06 may leave it too narrow or closed, since the structure was relaxed without one, which can move the bonds that set it.", "A null Seebeck coefficient at one doping is where the Fermi level would lie over 0.5 eV beyond the gap, which wasn't calculated.", "The highest power factor is sought among the dopings of 10¹⁷ to 10²¹ per cm³ that give the coefficient the carriers' own sign, and leave the Fermi level within 0.5 eV of the gap. At 900 K it is still rising at one of those limits. At 300, 600 and 900 K its coefficient is under 100 μV/K in size, so the carriers' own conduction of heat would leave a poor thermoelectric."]}, "run_times": {"this_property": ["r²SCAN single point (8 atoms, 75 k-points): 8 s on 4 vCPUs (Intel Xeon 6975P-C).", "r²SCAN single point (8 atoms, 432 k-points): 20 s on 4 vCPUs (AMD EPYC).", "r²SCAN single point with band energies, 2 runs (8 atoms, 245 k-points): 13 s (bands at 3 k-points) and 34 s (bands at 105 k-points) on 4 vCPUs (AMD EPYC).", "r²SCAN single point with band energies (8 atoms, 245 k-points, bands at 336 k-points): 21 s on 16 vCPUs (AMD EPYC).", "r²SCAN+SOC single point with band energies, 4 runs (8 atoms, 245 k-points): from 17 s (bands at 15 k-points) to 34 s (bands at 70 k-points) on 16 vCPUs (AMD EPYC), summing to 98 s.", "BoltzTraP2, band interpolation and Boltzmann transport (8 atoms, 10 bands, 136 irreducible k-points): 7 s on 4 vCPUs (AMD EPYC).", "BoltzTraP2, band interpolation and search for valleys (8 atoms, 10 bands, 136 irreducible k-points): 9 s on 4 vCPUs (AMD EPYC).", "Together these used 38 vCPU-minutes."]}}